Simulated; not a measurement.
{"formula": "Np2PuF11", "space_group": "Ibam", "property": "magnetic ordering temperature, exchange couplings and magnons", "method": {"name": "r²SCAN+U (U = 1 eV on Np and 1 eV on Pu) fit to collinear orders' energies, with a classical Monte Carlo", "program": "The DFT code and UppASD 6.0.2", "known_error": "Our tests had too few crystals with such spins to give its error."}, "notes": ["These values belong to the calculated collinear order, which may well not be the real one, and another order would have others.", "Because of the f moments of Np and Pu, none of the figures below is given as a value.", "The couplings are from the energies of collinear orders, with the relaxed crystal held. 24 runs were made, in cells of up to 56 atoms. The k-meshes have 24 to 45 points. The order's distortion, which is averaged out of the structure, is left out of these runs too. It lowers the calculated order, so the model can understate that order's stability and its ordering temperature.", "The Curie–Weiss temperature is much rougher than an ordering temperature, and can have the wrong sign where couplings compete.", "With a U the couplings and magnons may still be too strong. Classical spins order too low, which can hide that in the temperature.", "The remaining notes are on the crystal's structure and ground state.", "The ground state's moments on neptunium and plutonium are the spins alone, without the orbital moments that spin–orbit coupling brings. The real moments on neptunium and plutonium, and their order, may be quite different, or they may vanish.", "The ground state's two gaps alone don't show whether spin–orbit coupling has inverted the bands.", "With spin–orbit coupling a gap in r²SCAN+U is usually too narrow, unless the bands are inverted, so it needn't be nearer the real one than the gap without.", "r²SCAN+U can choose the wrong magnetic order, or give one to a crystal that really has none."], "caution": "Some of these results are doubtful; see the notes after them.", "values": {"curie_temperature_K": null}, "structure": {"cell": {"a": 8.43, "b": 10.491, "c": 11.25}, "sites": [["Np", "8j", 0.1476, 0.3192, 0], ["Pu", "4a", 0, 0, 0.25], ["F", "4d", 0.5, 0, 0], ["F", "8j", 0.1289, 0.7158, 0], ["F", "16k", 0.0903, 0.1801, 0.1411], ["F", "16k", 0.2229, 0.071, 0.3652]], "relaxed_in": "r²SCAN+U (U = 1 eV on Np and 1 eV on Pu)", "starting_structure": "a calculated one from the Alexandria database"}, "ground_state": {"method": "r²SCAN+U", "program": "dft", "energy_above_hull_meV_per_atom": 51, "magnetic_order": "ferromagnetic", "kind_of_order_is_decided_in_this_method": false}, "notes_on_the_results": {"notes": ["They are fitted to E = −Σ J e·e over pairs of unit vectors, so a positive J favours parallel spins. There are 16 couplings, out to 8.4 Å, which take in those of longer bonds. Of the couplings, 12 are too small to tell from none, and taken as none. The fit misses the energies by 0.43 meV per spin, where those energies span 12 meV per spin. With only 7 of the couplings it misses by 0.59, so the others may be standing in for something else, and the results are rough. The spins are Np 3.0 and Pu 5.0 μB, by the orders' net moments. Spin–orbit coupling is left out, and the functional describes the f moments of Np and Pu badly, so what follows may be far from the truth.", "The chief couplings in meV, each with the first atom's number of such neighbours: Np–Np −0.73 (2 at 4.46 Å), −0.59 (2 at 6.15 Å); Np–Pu +2.73 (2 at 4.51 Å), +1.46 (2 at 4.55 Å).", "All of one atom's couplings add up to: Np +5.77, Pu +16.8 meV.", "This order isn't quite stable in the model, but cooling it in UppASD finds nothing that is lower by a thousandth of its energy.", "In a classical Monte Carlo (UppASD) it orders at 23 K, against 41 K in mean field. In one direction its order has next to no stiffness, since its layers or chains are hardly coupled or since couplings cancel, and a lone layer or chain of such spins never quite orders. So the Monte Carlo's figure is only an estimate: the temperature at which the order spreads across the finite sample that was simulated, or across one of its layers. Whether and where the real crystal orders would depend on its anisotropy and on quantum fluctuations, which are left out. The Curie–Weiss temperature is +41 K for these classical spins.", "Since this order isn't stable in the model, it has no magnons.", "With the same couplings, quantum spins that all had one S would have mean-field and Curie–Weiss temperatures (S + 1)/S times as large as these classical ones. But the model's moments differ in size, and if the real spins do too, no such factor holds.", "The remaining notes are on the crystal's structure and ground state.", "The magnetic order is undecided, since the lowest states are too close to rank with confidence.", "The gap depends on the order: in r²SCAN+U and on the same k-points, another state, with opposed spins and no net moment, has a gap that is 0.09 eV wider.", "An order of the f orbitals shifts atoms by up to 0.02 Å, which is averaged out in the structure that is given."]}, "run_times": {"this_property": ["r²SCAN+U single point, 17 runs (spin-polarised): from 2.0 min to 19 min (both of those: 28 atoms, 45 k-points) on 16 vCPUs, summing to 2.0 h.", "r²SCAN+U single point, 7 runs (56 atoms, 24 k-points, spin-polarised): 13 to 23 min each on 32 vCPUs (AMD EPYC), summing to 2.0 h.", "r²SCAN+U single point, with its SCF unconverged, 7 runs (56 atoms, 24 k-points, spin-polarised): 6.7 to 86 min each on 16 vCPUs, summing to 4.2 h.", "UppASD, classical Heisenberg Monte Carlo temperature scan with the model's ground state (6 spins and 24 couplings per cell, supercells of some thousands of spins): 1.7 min on 16 vCPUs (AMD EPYC).", "Together these used 163 vCPU-hours."]}}